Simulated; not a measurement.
{"formula": "Y4GeBi2Se", "space_group": "P2/m", "property": "band gap", "method": {"name": "HSE06, without phonons or spin–orbit coupling, but for the values that name the coupling", "program": "dft", "known_error": "In our tests HSE06 closed several narrow gaps, of up to 0.3 eV, and an optical one of 0.75 eV. A zero can also be false where the real crystal has a lower symmetry."}, "notes": ["The calculation keeps the crystal's symmetry, so it could miss a gap that needs orbitals or charges to order, or atoms to pair."], "structure": {"cell": {"a": 7.381, "b": 4.275, "c": 7.46, "beta": 109.18}, "sites": [["Y", "2m", 0.2463, 0, 0.7671], ["Y", "2n", 0.2372, 0.5, 0.2286], ["Ge", "1a", 0, 0, 0], ["Bi", "1f", 0, 0.5, 0.5], ["Bi", "1g", 0.5, 0, 0.5], ["Se", "1e", 0.5, 0.5, 0]], "relaxed_in": "r²SCAN+rVV10", "starting_structure": "a calculated one from the Alexandria database"}, "values": {"band_gap_eV": 0.0, "band_gap_with_spin_orbit_eV": 0.0}, "ground_state": {"method": "r²SCAN+rVV10", "program": "dft", "energy_above_hull_meV_per_atom": 43, "band_gap_eV": 0.0, "band_gap_with_spin_orbit_eV": 0.0, "magnetic_order": "none"}, "notes_on_the_results": {"notes": ["When HSE06 is made self-consistent with spin–orbit coupling, there is still no gap."]}, "run_times": {"this_property": ["HSE06 single point with band energies (8 atoms, 80 k-points, bands at 6 k-points): 32 s on 16 vCPUs (AMD EPYC).", "r²SCAN+SOC single point with band energies (8 atoms, 120 k-points, with a search for the band edges over many further k-points): 16 s on 16 vCPUs (AMD EPYC).", "HSE06+SOC single point with band energies (8 atoms, 80 k-points, bands at 2 k-points): 2.0 min on 32 vCPUs (AMD EPYC).", "r²SCAN single point (8 atoms, 48 k-points): 8 s on 4 vCPUs (AMD EPYC).", "r²SCAN single point (8 atoms, 384 k-points): 12 s on 16 vCPUs (AMD EPYC).", "r²SCAN single point with band energies (8 atoms, 224 k-points, bands at 311 k-points): 13 s on 16 vCPUs (AMD EPYC).", "Together these used 83 vCPU-minutes."]}}